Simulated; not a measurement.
{"material": "amorphous SiO₂/largely crystalline HfO₂ with an oxide layer of 75% Ge and 25% Zr", "family": "dipole layers between amorphous silica and largely crystalline hafnia", "design": {"dopant": "Zr", "codopant": "Ge", "share": 75}, "added_cations_1e14_per_cm2": {"Ge": 5.44, "Zr": 1.81}, "method": "Learned potentials made this structure. NEP89 quenched the two films, and PET-MAD relaxed them, and then, with every mass set to 25 u, melted the middle of the stack at 5000 K, held it at 3200 K for 4.5 ps, cooled it to 1400 K in 9 ps and then to 100 K, and relaxed it. r²SCAN at 500 eV (PAW, Γ point, dipole correction) then relaxed it for up to 12 steps, towards 0.12 eV/Å. Atoms tagged 0 stayed where the potentials put them, and those tagged 2 moved as one body. The undoped stacks' and crystalline oxides' values were calculated beforehand in the DFT code, with the same PAW files. A threshold shift is the vacuum step of a blank, which is the same stack with a layer of HfO₂, less this stack's.", "check_against_measurements": "This method missed its check: for six elements, differences between mean shifts were 0.32 V off, where 0.25 was allowed and predicting no change gives 0.44. That supports a large change's direction, and not its size. The other quantities are unchecked. No measured shift was compared for Ge. No measured shift was compared for Zr.", "limits": "There is no silicon channel, gate metal or fixed charge, and the layer was put at the interface by hand. The potentials have no explicit long-range electrostatics. PET-MAD's energies favour large dipoles more than r²SCAN's do, so it probably exaggerates differences between layers. The slab's free faces can set its gap. The melt's height is fixed by an assumed volume for each oxide, which the added thickness mostly repeats.", "note": "This is one small glass. Its step scatters from glass to glass by 0.6 to 1.2 V, depending on the layer, so only the mean of many is a prediction. A state's shares are as the DFT code divides it among the atoms, and another division would give other shares.", "zero_of_the_shifts": "The blank only adds HfO₂ to HfO₂, which should shift nothing, yet its vacuum step lies 0.26 ± 0.05 V from that of the stack with no layer, for an unknown cause. So the zero of these shifts is unsure by about that much, and those from the blank were mostly more negative than the measured ones. This layer's mean shift is negative from the blank and positive from the stack with no layer, so the calculation doesn't show which way it moves a threshold.", "threshold_shift_of_all_cells_V": {"mean": -0.076, "standard_error": 0.07, "cells": 124, "mean_from_the_stack_with_no_layer": 0.179}, "r2SCAN": {"vacuum_step_hafnia_less_silica_eV": -1.714, "slab_gap_eV": 4.236, "highest_filled_state_shares": {"O": 0.95, "Si": 0.0, "Hf": 0.04, "Ge": 0.0, "Zr": 0.0}, "lowest_empty_state_shares": {"O": 0.45, "Si": 0.0, "Hf": 0.43, "Ge": 0.09, "Zr": 0.04}, "threshold_shift_V": 0.299, "largest_force_left_eV_per_angstrom": 0.059, "dopants": {"Ge": {"effective_coordination_number": 3.97, "oxygen_bond_angstrom": 1.749, "share_of_its_oxygens_on_Si": 0.3, "share_of_its_oxygens_on_Hf": 0.35}, "Zr": {"effective_coordination_number": 4.78, "oxygen_bond_angstrom": 2.061, "share_of_its_oxygens_on_Si": 0.09, "share_of_its_oxygens_on_Hf": 0.64}}, "Si_O_Si_bridges": 44, "oxygens_on_one_Si": 8, "O_O_bonds": 0}, "structure_from_the_learned_potentials": {"cell_angstrom": [10.5, 10.5, 29.0], "elements": "O O O O O Si Si O Si Si Si O Si Si O O O Si O Si Si O O Si Si Si O O O O O Si O O O O O O O O Si O O O Si O O O O O O O O Si O O O Si Si O Si Si Si O Si O Si O O O O O Hf O O O Hf O Hf O O O O O O O Hf O O O Hf Hf O O O O Hf O O O O O O Hf Hf O Hf O Hf O O Hf O O Hf Hf O O Hf O Hf O Hf O Hf O Hf O O Hf O Hf O O Hf O O O O O O O Hf Hf Ge O Zr O O O Zr O Ge O O O Ge O O Ge O Ge O O Ge O O O", "tags": "101011000000111100101101001100010011001110100001010111001011010010110110211222221212112212212221212111111112222111222112211211122212121221211211111111111111111111111111", "positions_angstrom": [[10.127, 9.005, 12.278], [6.463, 9.793, 5.2], [8.042, 7.464, 11.963], [7.145, 3.904, 5.581], [6.935, 5.048, 12.181], [9.258, 0.86, 8.934], [5.062, 9.721, 6.038], [4.737, 3.018, 6.124], [2.286, 0.317, 6.118], [1.471, 7.931, 7.387], [6.609, 5.971, 8.473], [3.157, 4.156, 7.854], [1.191, 5.426, 11.531], [9.6, 7.471, 12.385], [1.551, 8.16, 9.038], [2.121, 5.587, 12.886], [5.326, 6.929, 8.099], [5.747, 4.28, 6.316], [2.557, 7.841, 11.656], [3.699, 2.698, 7.314], [0.084, 10.261, 11.354], [6.086, 3.222, 10.464], [3.79, 0.089, 5.482], [7.452, 3.828, 11.186], [8.681, 3.822, 6.149], [6.807, 9.943, 8.467], [9.66, 10.215, 10.006], [3.937, 9.099, 9.98], [4.597, 8.189, 5.928], [6.177, 4.528, 7.867], [0.676, 4.201, 8.493], [4.587, 2.551, 10.114], [8.748, 3.639, 7.769], [8.982, 10.395, 5.261], [0.56, 3.906, 11.43], [6.888, 6.101, 9.987], [1.889, 9.407, 6.829], [8.011, 6.479, 7.753], [9.847, 2.189, 9.641], [7.63, 0.822, 8.812], [2.221, 4.297, 9.184], [4.516, 2.015, 8.533], [6.005, 1.644, 13.484], [9.978, 0.842, 7.477], [9.97, 1.032, 5.861], [5.452, 10.163, 7.577], [8.366, 7.775, 5.438], [3.161, 3.377, 10.2], [2.732, 6.909, 7.134], [1.608, 10.077, 10.838], [0.962, 0.732, 5.254], [4.652, 9.181, 16.227], [4.392, 1.509, 11.346], [2.384, 8.753, 10.315], [9.45, 2.54, 5.502], [2.49, 1.681, 6.991], [5.456, 7.412, 11.508], [7.912, 9.303, 5.779], [5.276, 8.908, 10.886], [6.502, 9.193, 9.852], [9.066, 6.73, 6.493], [6.814, 6.53, 11.522], [4.341, 6.862, 6.789], [4.889, 5.607, 5.884], [4.814, 0.79, 12.744], [9.337, 5.275, 5.811], [9.688, 3.699, 9.066], [5.331, 9.842, 12.205], [0.046, 7.358, 6.823], [2.051, 5.588, 10.151], [8.644, 4.35, 10.15], [7.828, 9.237, 7.413], [9.522, 9.347, 22.26], [1.491, 5.668, 19.442], [3.929, 5.791, 20.158], [0.134, 0.597, 21.98], [6.853, 7.596, 23.351], [5.702, 2.347, 23.79], [4.262, 2.345, 22.27], [2.894, 9.338, 23.733], [4.022, 7.53, 18.345], [0.45, 5.847, 23.796], [6.364, 4.036, 18.13], [5.702, 5.85, 23.79], [9.187, 10.305, 17.893], [6.656, 2.457, 20.14], [6.854, 4.098, 23.356], [2.892, 5.842, 23.744], [6.808, 8.428, 18.152], [0.135, 4.095, 21.984], [9.519, 2.347, 22.263], [2.624, 7.512, 19.671], [2.857, 0.595, 21.785], [5.382, 4.095, 21.974], [2.893, 2.337, 23.749], [3.8, 0.668, 18.064], [9.52, 5.847, 22.259], [10.479, 3.457, 13.967], [0.45, 2.344, 23.8], [10.234, 2.387, 16.501], [4.019, 2.261, 20.151], [8.899, 9.341, 20.204], [5.219, 1.777, 16.284], [5.454, 2.233, 18.5], [10.394, 5.832, 18.222], [9.316, 5.836, 20.053], [0.522, 7.086, 15.344], [5.384, 7.593, 21.965], [4.265, 5.843, 22.27], [2.86, 7.583, 21.784], [8.141, 2.351, 23.728], [8.023, 7.538, 19.624], [1.502, 9.362, 19.376], [1.54, 2.297, 19.409], [1.602, 7.592, 23.369], [1.6, 4.092, 23.376], [8.11, 4.097, 21.771], [5.176, 6.222, 16.46], [5.117, 5.622, 18.333], [8.11, 0.601, 21.771], [6.851, 0.598, 23.354], [6.72, 5.972, 19.633], [2.588, 0.662, 19.713], [8.141, 9.348, 23.721], [2.643, 3.926, 19.723], [6.232, 0.298, 18.952], [8.17, 0.743, 19.579], [2.857, 4.085, 21.792], [0.451, 9.345, 23.797], [4.267, 9.343, 22.262], [0.602, 5.103, 16.185], [1.602, 0.593, 23.372], [9.238, 2.403, 20.139], [0.138, 7.598, 21.975], [7.832, 3.992, 19.649], [5.702, 9.347, 23.783], [8.142, 5.851, 23.723], [9.18, 7.401, 17.976], [8.112, 7.595, 21.768], [6.946, 7.933, 15.245], [2.02, 7.882, 14.47], [5.38, 0.597, 21.968], [0.427, 9.378, 17.591], [4.984, 9.367, 18.265], [8.622, 2.952, 16.808], [3.678, 0.585, 13.891], [8.013, 9.091, 16.441], [10.486, 6.505, 11.424], [0.032, 1.121, 12.242], [1.698, 10.424, 16.582], [3.27, 0.901, 15.831], [3.874, 3.962, 18.196], [10.075, 2.794, 12.402], [7.723, 1.992, 17.916], [3.968, 9.343, 20.12], [9.95, 8.714, 15.844], [5.236, 7.636, 15.455], [9.79, 6.851, 13.859], [7.635, 3.083, 15.365], [6.577, 1.68, 15.137], [4.528, 7.161, 13.9], [2.947, 7.143, 13.194], [8.332, 2.818, 12.138], [1.156, 7.394, 17.449], [0.768, 3.402, 15.516], [7.472, 0.247, 15.551], [2.317, 2.647, 15.603], [9.002, 4.365, 17.86]]}, "structure_after_r2SCAN": {"cell_angstrom": [10.5, 10.5, 29.0], "elements": "O O O O O Si Si O Si Si Si O Si Si O O O Si O Si Si O O Si Si Si O O O O O Si O O O O O O O O Si O O O Si O O O O O O O O Si O O O Si Si O Si Si Si O Si O Si O O O O O Hf O O O Hf O Hf O O O O O O O Hf O O O Hf Hf O O O O Hf O O O O O O Hf Hf O Hf O Hf O O Hf O O Hf Hf O O Hf O Hf O Hf O Hf O Hf O O Hf O Hf O O Hf O O O O O O O Hf Hf Ge O Zr O O O Zr O Ge O O O Ge O O Ge O Ge O O Ge O O O", "tags": "101011000000111100101101001100010011001110100001010111001011010010110110211222221212112212212221212111111112222111222112211211122212121221211211111111111111111111111111", "positions_angstrom": [[10.078, 8.933, 12.229], [6.463, 9.793, 5.2], [7.918, 7.493, 11.935], [7.145, 3.904, 5.581], [6.892, 5.02, 12.165], [9.246, 0.848, 8.923], [5.062, 9.721, 6.038], [4.737, 3.018, 6.124], [2.286, 0.317, 6.118], [1.471, 7.931, 7.387], [6.609, 5.971, 8.473], [3.157, 4.156, 7.854], [1.021, 5.368, 11.458], [9.486, 7.422, 12.285], [1.462, 8.141, 9.024], [1.863, 5.528, 12.856], [5.326, 6.929, 8.099], [5.747, 4.28, 6.316], [2.352, 7.812, 11.628], [3.699, 2.698, 7.314], [0.026, 10.214, 11.332], [5.972, 3.216, 10.484], [3.79, 0.089, 5.482], [7.364, 3.794, 11.153], [8.681, 3.822, 6.149], [6.807, 9.943, 8.467], [9.622, 10.18, 9.975], [3.846, 9.002, 9.933], [4.597, 8.189, 5.928], [6.177, 4.528, 7.867], [0.676, 4.201, 8.493], [4.517, 2.519, 10.101], [8.748, 3.639, 7.769], [8.982, 10.395, 5.261], [0.433, 3.84, 11.365], [6.905, 6.069, 9.98], [1.889, 9.407, 6.829], [8.011, 6.479, 7.753], [9.851, 2.168, 9.634], [7.618, 0.826, 8.811], [2.205, 4.289, 9.173], [4.516, 2.015, 8.533], [5.715, 1.555, 13.383], [9.978, 0.842, 7.477], [9.97, 1.032, 5.861], [5.452, 10.163, 7.577], [8.366, 7.775, 5.438], [3.103, 3.356, 10.196], [2.732, 6.909, 7.134], [1.556, 10.078, 10.815], [0.962, 0.732, 5.254], [4.223, 9.044, 16.044], [4.259, 1.385, 11.217], [2.292, 8.731, 10.292], [9.45, 2.54, 5.502], [2.49, 1.681, 6.991], [5.361, 7.331, 11.424], [7.912, 9.303, 5.779], [5.19, 8.834, 10.831], [6.437, 9.196, 9.844], [9.066, 6.73, 6.493], [6.737, 6.495, 11.504], [4.341, 6.862, 6.789], [4.889, 5.607, 5.884], [4.57, 0.673, 12.633], [9.337, 5.275, 5.811], [9.679, 3.685, 9.071], [5.151, 9.731, 12.172], [0.046, 7.358, 6.823], [1.992, 5.56, 10.158], [8.587, 4.291, 10.14], [7.828, 9.237, 7.413], [8.856, 9.205, 22.071], [0.88, 5.5, 19.304], [3.31, 5.661, 19.956], [-0.532, 0.455, 21.792], [6.187, 7.454, 23.162], [5.036, 2.205, 23.601], [3.596, 2.203, 22.082], [2.228, 9.196, 23.544], [3.445, 7.401, 18.145], [-0.216, 5.705, 23.607], [5.78, 3.891, 17.953], [5.036, 5.708, 23.601], [8.7, 10.202, 17.744], [6.066, 2.311, 19.951], [6.188, 3.955, 23.167], [2.226, 5.699, 23.555], [6.242, 8.285, 17.996], [-0.531, 3.953, 21.795], [8.853, 2.205, 22.074], [2.005, 7.374, 19.425], [2.19, 0.453, 21.596], [4.716, 3.953, 21.785], [2.227, 2.195, 23.56], [3.272, 0.537, 17.858], [8.854, 5.705, 22.07], [10.18, 3.444, 13.879], [-0.216, 2.202, 23.611], [9.85, 2.275, 16.401], [3.424, 2.137, 19.967], [8.288, 9.189, 20.015], [4.777, 1.639, 16.132], [4.877, 2.102, 18.318], [9.804, 5.718, 18.095], [8.707, 5.71, 19.877], [0.224, 6.966, 15.303], [4.717, 7.451, 21.776], [3.599, 5.701, 22.081], [2.194, 7.441, 21.596], [7.475, 2.208, 23.539], [7.42, 7.395, 19.442], [0.939, 9.302, 19.219], [0.964, 2.149, 19.191], [0.936, 7.45, 23.181], [0.934, 3.95, 23.187], [7.444, 3.955, 21.582], [4.668, 6.08, 16.302], [4.531, 5.478, 18.164], [7.444, 0.459, 21.582], [6.184, 0.455, 23.165], [6.121, 5.826, 19.452], [2.043, 0.546, 19.522], [7.475, 9.205, 23.532], [2.041, 3.786, 19.525], [5.69, 0.174, 18.731], [7.594, 0.604, 19.398], [2.191, 3.942, 21.603], [-0.215, 9.202, 23.608], [3.601, 9.201, 22.073], [0.212, 4.992, 16.146], [0.936, 0.451, 23.183], [8.643, 2.27, 19.966], [-0.528, 7.455, 21.787], [7.23, 3.845, 19.455], [5.036, 9.205, 23.595], [7.476, 5.709, 23.534], [8.588, 7.263, 17.784], [7.446, 7.453, 21.58], [6.568, 7.716, 15.142], [1.78, 7.744, 14.51], [4.714, 0.455, 21.78], [-0.044, 9.354, 17.418], [4.433, 9.235, 18.086], [8.216, 2.799, 16.674], [3.366, 0.485, 13.712], [7.581, 8.894, 16.334], [10.32, 6.446, 11.291], [-0.072, 1.056, 12.243], [1.246, 10.312, 16.358], [2.852, 0.766, 15.632], [3.281, 3.833, 18.003], [9.924, 2.72, 12.31], [7.238, 1.896, 17.765], [3.395, 9.215, 19.922], [9.54, 8.546, 15.734], [4.852, 7.5, 15.329], [9.646, 6.731, 13.733], [7.265, 2.912, 15.222], [6.185, 1.527, 15.05], [4.271, 7.062, 13.734], [2.66, 7.079, 13.151], [8.19, 2.7, 12.05], [0.657, 7.326, 17.481], [0.399, 3.306, 15.443], [7.001, 0.053, 15.463], [1.942, 2.539, 15.484], [8.467, 4.245, 17.689]]}, "run_times": ["melt and quench of 2 cells with the learned potential PET-MAD, 64 runs (168 atoms): 2,061 to 5,232 s each on 4 vCPUs (AMD EPYC, Intel Xeon).", "r²SCAN relaxation, 128 runs (168 atoms): 105 to 713 s each on 16 vCPUs (AMD EPYC, Intel Xeon).", "HSE06 single point, 3 runs (168 atoms): 410 to 518 s each on 16 vCPUs (AMD EPYC)."]}